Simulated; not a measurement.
{"formula": "Au4InGeSb2", "space_group": "Fmmm", "property": "relaxed structure and formation energy", "method": {"name": "r²SCAN", "program": "dft", "known_error": "On compounds other than oxides and halides in our tests, it missed measured formation enthalpies by 0.06 eV per atom and volumes by 1.6% on average. Its competing phases and elements may have used any of our builds. Put on one zero, their energies agreed within 0.13 meV per atom in nine of ten, but about one magnetic run in fifty ended in another state."}, "notes": ["A learned potential took the relaxation's first steps, and DFT finished it. No distortion of lower symmetry was looked for, except any that an order of spins or orbitals brings, so the crystal may be unstable against one.", "The values with spin–orbit coupling rest on a further run, with no atom moved. All the others leave it out.", "The hull is built from a list of measured and predicted phases of these elements, in the same method. Most of those were relaxed by a learned potential and then loosely by DFT, which in a few left the potential's cell as it was.", "In our tests the cohesive energies of 22 transition metals missed by 0.4 eV per atom on average, and a compound carries its elements' errors in proportion.", "The states at the Fermi level are averaged over about 0.1 eV.", "A label such as Au1 counts that element's sites, in the structure's order.", "Our list of phases has no other structure of this formula, so none was compared."], "values": {"formation_energy_eV_per_atom": -0.01, "energy_above_hull_meV_per_atom": 91, "cohesive_energy_eV_per_atom": 3.14, "band_gap_eV": 0.0, "states_at_fermi_level_per_eV_per_atom": 0.48, "unenhanced_sommerfeld_coefficient_mJ_per_K2_per_mol_of_atoms": 1.13, "density_g_per_cm3": 11.37, "volume_Å3_per_atom": 22.24, "magnetic_order": "none", "formation_energy_with_spin_orbit_eV_per_atom": -0.009, "band_gap_with_spin_orbit_eV": 0.0, "states_at_fermi_level_with_spin_orbit_per_eV_per_atom": 0.46, "dimensions_of_bonding": 3, "is_polar": false, "nearest_neighbours_Å": {"Au–Ge": 2.72, "Au–In": 2.81, "Au–Sb": 2.81}, "neighbours": {"Au1": "2 Ge at 2.81 Å, 2 In at 2.81 Å and 2 Sb at 2.82 Å", "Au2": "1 Ge at 2.72 Å, 4 Sb at 2.81 Å and 1 In at 2.92 Å", "In": "6 Au (4 at 2.81 and 2 at 2.92 Å) [octahedron]", "Ge": "6 Au (2 at 2.72 and 4 at 2.81 Å) [octahedron]", "Sb": "6 Au (4 at 2.81 and 2 at 2.82 Å) [octahedron]"}, "shortest_distances_of_other_pairs_Å": {"Au–Au": 3.91, "In–Ge": 3.96, "Sb–Sb": 3.96, "In–Sb": 3.98, "Ge–Sb": 3.98}, "lowest_mixture_of_other_formulas": [{"formula": "Au2InSb", "space_group": "P-6m2", "share_of_atoms": 0.5, "formation_energy_eV_per_atom": -0.167, "structure_is_by_analogy": true}, {"formula": "AuGeSb", "space_group": "C2", "share_of_atoms": 0.375, "formation_energy_eV_per_atom": -0.046, "structure_is_by_analogy": true}, {"formula": "Au", "share_of_atoms": 0.125}], "energy_above_that_mixture_meV_per_atom": 91}, "structure": {"cell": {"a": 7.92, "b": 7.968, "c": 11.278}, "sites": [["Au", "8e", 0.25, 0.25, 0], ["Au", "8i", 0, 0, 0.2588], ["In", "4a", 0, 0, 0], ["Ge", "4b", 0, 0, 0.5], ["Sb", "8f", 0.25, 0.25, 0.25]], "relaxed_in": "r²SCAN", "before_relaxation": {"source": "a calculated one from the Alexandria database", "space_group": "Fmmm", "cell": {"a": 7.586, "b": 8.604, "c": 11.274}, "sites": [["Au", "8e", 0.25, 0.25, 0], ["Au", "8i", 0, 0, 0.259], ["In", "4a", 0, 0, 0], ["Ge", "4b", 0, 0, 0.5], ["Sb", "8f", 0.25, 0.25, 0.25]]}}, "notes_on_the_results": {"notes": ["The crystal's structure is within 0.1 Å of space group I4/mmm.", "The formation energy is relative to fcc Au, tetragonal In, diamond Ge and rhombohedral Sb.", "No lower state came from starting with parallel spins."]}, "run_times": {"relaxation_and_ground_state": ["The learned potential PET-MAD, first guess at the structure, which DFT may not use (8 atoms): 12 s on 4 vCPUs (AMD EPYC).", "r²SCAN single point, 4 runs (8 atoms): from 11 s (200 k-points, light settings) to 21 s (200 k-points, spin-polarised, light settings) on 4 vCPUs (AMD EPYC), summing to 61 s.", "r²SCAN relaxation, 3 runs (8 atoms): from 11 s (200 k-points, 5 steps) to 20 s (576 k-points, 6 steps) on 16 vCPUs (AMD EPYC), summing to 44 s.", "r²SCAN single point with band energies (8 atoms, 245 k-points, bands at 195 k-points): 14 s on 16 vCPUs (AMD EPYC).", "r²SCAN single point with density of states (8 atoms, 5×5×5 k-mesh, 10×10×10 k-mesh for the density of states): 10 s on 16 vCPUs (AMD EPYC).", "r²SCAN+SOC single point with density of states (8 atoms, 5×5×5 k-mesh, 10×10×10 k-mesh for the density of states): 26 s on 16 vCPUs (AMD EPYC).", "Together these used 30 vCPU-minutes."]}}